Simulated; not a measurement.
{"formula": "IrF4", "space_group": "Cmce", "property": "electric field gradients and quadrupole couplings", "method": {"name": "r²SCAN+rVV10", "program": "dft", "known_error": "These runs use the DFT code's usual PAW data, as the ground state did."}, "notes": ["The gradients are for atoms at rest. Vzz is the tensor's principal value of largest size. A coupling is the size of eQVzz/h, for the isotope's tabulated quadrupole moment Q (Stone, IAEA, INDC(NDS)-0833, 2021). A site's number counts its element's sites in the structure's order.", "Spin–orbit coupling is left out, which can move the gradients at and beside Ir. In our tests it moved some heavy elements' by next to nothing, and Bi's in Bi₂Se₃ by over half.", "The gradients are those of the magnetic state, whose order, uneven filling of the orbitals or slight distortion can give a site a gradient or an asymmetry that the structure's symmetry forbids. Where it makes a site's atoms differ, the largest is given. An NQR line leaves out the hyperfine field of that order, which would split it.", "The gradient at Ir depends on how its open d shell is filled, which spin–orbit coupling, left out here, can change. In our tests on four salts of Fe with nearly degenerate d orbitals, the splittings were mostly 1.6 to 3 times too large.", "The remaining notes are on the crystal's structure and ground state.", "Without a U, the gap in r²SCAN+rVV10 of a compound with moments on an open d shell can be several times too narrow.", "The magnetic orders were compared without spin–orbit coupling, which is strong on Ir, and can change which is lowest.", "r²SCAN+rVV10 can choose the wrong magnetic order, or give one to a crystal that really has none."], "caution": "Some of these results are doubtful; see the notes after them.", "values": {"sites": {"Ir": {"Vzz_1e21_V_per_m2": 40.3, "asymmetry": 0.49, "Vzz_axis": "towards a neighbouring F", "isotope": "191Ir", "quadrupole_coupling_size_MHz": 794, "highest_NQR_line_MHz": 413}, "F1": {"Vzz_1e21_V_per_m2": 20.4, "asymmetry": 0.64}, "F2": {"Vzz_1e21_V_per_m2": 16.1, "asymmetry": 0.87}}}, "structure": {"cell": {"a": 5.484, "b": 9.45, "c": 4.682}, "sites": [["Ir", "4a", 0, 0, 0], ["F", "8e", 0.25, 0.0882, 0.25], ["F", "8f", 0, 0.1559, 0.7499]], "relaxed_in": "r²SCAN+rVV10", "starting_structure": "a calculated one from the Alexandria database"}, "ground_state": {"method": "r²SCAN+rVV10", "program": "dft", "energy_above_hull_meV_per_atom": 43, "magnetic_order": "ferromagnetic", "kind_of_order_is_decided_in_this_method": false}, "notes_on_the_results": {"notes": ["By Löwdin's projections in the DFT code, Ir's d orbitals hold 6.74 electrons, and dxy + dx²−y² − (dxz + dyz)/2 − dz² is +0.30, with z along the axis of Vzz. These counts move charge from anions to cations, so they compare only between sites with like neighbours, and to about 0.03 electron. A positive imbalance makes Vzz more positive, but uneven p orbitals, which aren't counted, often outweigh it.", "The gradient at Ir is less sure than the known error says.", "Where the asymmetry is near 1, Vzz's sign and axis say little.", "The remaining notes are on the crystal's structure and ground state.", "The crystal lies 43 meV per atom above another structure of this formula, one from the Materials Project in space group Fdd2.", "The magnetic order is undecided, since an order that lay near or below parallel spins in rougher runs has no final run on this structure.", "A distortion to a lower symmetry strains the crystal by up to 0.4% and shifts atoms by up to 0.09 Å, which is averaged out in the structure that is given.", "We don't give the band gap with spin–orbit coupling, which is in doubt."]}, "run_times": {"this_property": ["r²SCAN+rVV10 single point with electric field gradients (20 atoms, 192 k-points, spin-polarised): 2.2 min on 16 vCPUs (Intel Xeon).", "r²SCAN+rVV10 single point (20 atoms, 192 k-points, spin-polarised): 79 s on 16 vCPUs (AMD EPYC).", "Together these used 57 vCPU-minutes."]}}